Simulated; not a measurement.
{"formula": "BaAg10Ga2", "space_group": "Fmmm", "property": "relaxed structure and formation energy", "method": {"name": "r²SCAN", "program": "dft", "known_error": "On alloys and other crystals with few anions or none in our tests, it missed measured formation enthalpies by 0.05 eV per atom and volumes by 1.5% on average. Its competing phases and elements may have used any of our builds. Put on one zero, their energies agreed within 0.13 meV per atom in nine of ten, but about one magnetic run in fifty ended in another state."}, "notes": ["A learned potential took the relaxation's first steps, and DFT finished it. No distortion of lower symmetry was looked for, except any that an order of spins or orbitals brings, so the crystal may be unstable against one.", "The hull is built from a list of measured and predicted phases of these elements, in the same method. Most of those were relaxed by a learned potential and then loosely by DFT, which in a few left the potential's cell as it was.", "In our tests the cohesive energies of 22 transition metals missed by 0.4 eV per atom on average, and a compound carries its elements' errors in proportion.", "The states at the Fermi level are averaged over about 0.1 eV.", "A label such as Ag1 counts that element's sites, in the structure's order.", "The formation energy is relative to bcc Ba, fcc Ag and α-Ga.", "Our list of phases has no other structure of this formula, so none was compared."], "structure": {"cell": {"a": 5.406, "b": 13.253, "c": 14.063}, "sites": [["Ba", "4a", 0, 0, 0], ["Ag", "8e", 0.25, 0.25, 0], ["Ag", "16m", 0, 0.1128, 0.3808], ["Ag", "16m", 0, 0.177, 0.1769], ["Ga", "8d", 0.25, 0, 0.25]], "relaxed_in": "r²SCAN", "before_relaxation": {"source": "a calculated one from the Alexandria database", "space_group": "Fmmm", "cell": {"a": 5.466, "b": 13.413, "c": 14.189}, "sites": [["Ba", "4a", 0, 0, 0], ["Ag", "8e", 0.25, 0.25, 0], ["Ag", "16m", 0, 0.1114, 0.3821], ["Ag", "16m", 0, 0.1766, 0.1769], ["Ga", "8d", 0.25, 0, 0.25]]}}, "values": {"formation_energy_eV_per_atom": -0.085, "energy_above_hull_meV_per_atom": 53, "cohesive_energy_eV_per_atom": 2.89, "band_gap_eV": 0.0, "states_at_fermi_level_per_eV_per_atom": 0.28, "unenhanced_sommerfeld_coefficient_mJ_per_K2_per_mol_of_atoms": 0.66, "density_g_per_cm3": 8.94, "volume_Å3_per_atom": 19.37, "magnetic_order": "none", "dimensions_of_bonding": 3, "is_polar": false, "nearest_neighbours_Å": {"Ag–Ag": 2.7, "Ga–Ga": 2.7, "Ag–Ga": 2.73, "Ba–Ag": 3.42}, "neighbours": {"Ba": "16 Ag (4 at 3.42, 8 at 3.51 and 4 at 3.58 Å) and 4 Ga at 3.77 Å", "Ag1": "10 Ag (2 at 2.70, 4 at 2.82 and 4 at 2.99 Å) and 2 Ba at 3.58 Å [icosahedron]", "Ag2": "2 Ga at 2.73 Å, 8 Ag (7 at 2.82 to 2.99 and 1 at 3.35 Å) and 2 Ba at 3.51 Å [distorted icosahedron]", "Ag3": "11 Ag at 2.82 to 3.40 Å, 2 Ga at 2.90 Å and 1 Ba at 3.42 Å", "Ga": "2 Ga at 2.70 Å, 8 Ag (4 at 2.73 and 4 at 2.90 Å) and 2 Ba at 3.77 Å [icosahedron]"}, "lowest_mixture_of_other_formulas": [{"formula": "BaAg13", "space_group": "Fm-3c", "share_of_atoms": 0.538, "formation_energy_eV_per_atom": -0.075, "structure_is_by_analogy": true}, {"formula": "Ag", "share_of_atoms": 0.269}, {"formula": "BaGa4", "space_group": "I4/mmm", "share_of_atoms": 0.192, "formation_energy_eV_per_atom": -0.509, "structure_is_from": "the Materials Project"}], "energy_above_that_mixture_meV_per_atom": 53}, "notes_on_the_results": {"notes": ["No lower state came from starting with parallel spins."]}, "run_times": {"relaxation_and_ground_state": ["The learned potential PET-MAD, first guess at the structure, which DFT may not use (13 atoms): 14 s on 4 vCPUs (AMD EPYC).", "r²SCAN single point, 2 runs (13 atoms): 21 s (45 k-points, spin-polarised) and 21 s (160 k-points, light settings) on 4 vCPUs (Intel Xeon).", "r²SCAN single point, 3 runs (13 atoms): from 8 s (160 k-points, spin-polarised, light settings) to 15 s (375 k-points) on 16 vCPUs, summing to 35 s.", "r²SCAN relaxation (13 atoms, 160 k-points, 5 steps): 13 s on 16 vCPUs (AMD EPYC).", "r²SCAN single point with band energies (13 atoms, 192 k-points, bands at 160 k-points): 21 s on 16 vCPUs (AMD EPYC).", "Together these used 22 vCPU-minutes."]}}